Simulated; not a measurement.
{"property": "capture of carriers at a defect's level", "host": "β-Ga₂O₃", "formula": "Ga2O3", "space_group": "C2/m", "defect": "In on a site of Ga next to Li on a site of Ga", "symbol": "In_Ga–Li_Ga", "level": "(-1/-2)", "lies_on": "site 1 of Ga's 2 kinds (4 O at a mean 1.84 Å in the crystal) and site 2 of Ga's 2 kinds (6 O at a mean 2.00 Å in the crystal)", "method": "Every value is calculated by DFT, and not measured, in our plane-wave PAW DFT code. Each is under its method's name: the screened hybrid HSE06; DD-r²SCAN, which is r²SCAN with a share of 1/ε∞ = 0.265 of unscreened exact exchange; the middle-range hybrid HISS; or plain r²SCAN, whose gap is too narrow. The cell has 170 sites, on r²SCAN's lattice, with one mean-value k-point and smooth cutoffs centred on 510 eV (HSE06 and HISS) and 540 eV (DD-r²SCAN and r²SCAN). Each charge's start came from a search of many sites, shapes and spins in r²SCAN and HSE06, on an earlier build. HSE06 relaxed those starts. To find two states that a downhill path joins, one charge's structure is then given the other charge and relaxed. Each method relaxed both states at those spins, and followed each along the line through the minima, with closed shells kept unpolarised. Lower electronic states were searched for at both minima's structures, and not at the other points. The points take a looser SCF tolerance than the default, which moved a test's energy by under 0.2 meV. Where the carrier leaves its orbital on the defect, the difference of the two curves is extended as a straight line. Levels have Kumagai and Oba's correction (Phys. Rev. B 89, 195205), and count from that method's own band edges. The ions beyond the cell are added, as a second vibration that a point charge displaces, to the relaxation energies, Huang–Rhys factors, light, barriers and cross-sections. Cross-sections follow Alkauskas, Yan and Van de Walle (Phys. Rev. B 90, 075202), on each method's anharmonic curves. All take HSE06's electron–phonon coupling with the bands within 26 meV of the edge, uncorrected for the cell's charge, and a point charge's Sommerfeld factor at HSE06's harmonic mean mass. That analysis is by our own code. There is no spin–orbit coupling, dispersion term, vibrational entropy or narrowing of the gap by vibrations.", "lab_check": {"result": "This kind missed most of the marks that were set before it was compared with measurements. Only its levels passed. The figures are HSE06's, mostly for Si, Ge and GaN, and no gate oxide or silicon nitride was checked.", "levels": "Passed in HSE06 and DD-r²SCAN, and missed in the other two. 55 of 57 were found, and missed by 0.13 eV on average (10% of the gap), and by up to 0.67. DD-r²SCAN's missed by 0.13, HISS's by 0.18 and r²SCAN's by 0.28. Differences within a host missed by 0.14 eV, which is 90% of their mean size, though those over 0.2 eV had the right sign in 93% of pairs. The only three in oxides (Ga₂O₃ and ZnO) were all about 0.4 eV too shallow (34 to 71% of their depth). HSE06's gaps of GaN and AlN are 8% too narrow, and the other hybrids' 5 to 16% too wide. Oxides' gaps may be further off.", "relaxation_energies": "Missed. 20 were too large by 0.17 eV on average (53% of the measured mean), as an offset and not a factor, and the other hybrids' were larger still. In GaN about 0.07 eV of that comes from how the measured ones are defined. Changes within a host were good to 28%, and those over 0.1 eV had the right sign in 96% of pairs. Ten phonon energies were 37% too low, largely as they leave out the ions beyond the cell.", "light": "Missed. All 16 energies were too low, by 0.45 eV on average (17%; DD-r²SCAN's missed by 12% and HISS's by 11%) and by up to 1.3 in ZnO, though changes over 0.2 eV within a host all had the right sign. Ten widths in GaN were within 11% on average, but their order was unreliable.", "cross_sections": "Missed badly. 30 of 44 got a value. The 16 that release under three times their relaxation energy were off by a median factor of 10, and by up to 10⁵. The other 14 were off by a median factor of about 6,000, and by up to 10¹⁰ or more, nearly all too low, as were all 7 at attractive centres.", "barriers": "Missed. The cross-sections' own had a value for only 11, which missed by 0.02 eV on average, or as much as their size. Of the 16 classical barriers on the curves, 8 were under 0.1 eV, and the rest were 0.12 to 2.3 eV. So a high barrier or a small cross-section here doesn't show that the real capture is slow."}, "known_error": "A random sample, of 69 levels of 25 defects, was repeated in HSE06 in a cell about twice as large, at one k-point. In gaps over 2 eV the levels moved by 0.3% of the gap on average, the relaxation energies by 1.5% of their mean and the barriers by 5% of theirs. In narrower gaps those were 1.3%, 7% and 27%, the last mostly in a few cases. Cross-sections typically moved under twofold, but at worst by over 10⁵ (in Ge). By the later, fuller set of those repeats, about one in nine distances between the minima, and one in seven Huang–Rhys factors, moved by 10% or more. Searching 26 crossings in all coordinates changed their barriers by about 20% of their mean, and lowered 5 by over 0.1 eV. In a small cell, VASP's HSE06 repeated 172 sums of the two relaxation energies to 0.3% of their mean in the wider gaps, and to 0.5% in the narrower. In one more it ended in another electronic state, and was 55% higher. A barrier that rests on an extended curve is rough. Searching 61 defects again, with three times the random moves, found a lower state at 7 of their 183 stable charges (4%).", "definitions": "Q is the mass-weighted distance along the straight line from the higher charge's minimum (x = 0) to the lower's (x = 1). A charge's relaxation energy is its energy at the other's structure above its own minimum. Its phonon energy is from the cell's curvature along Q about that minimum, and its Huang–Rhys factor counts the phonons in its relaxation. A barrier on the curves is the least classical energy at which the two states meet, with the carrier at its band's edge. Tunnelling or a crossing off the line can make a real activation energy far lower, and a repulsive centre's field adds to it. Marcus's is (released − λ)²/4λ, for the mean relaxation energy λ, where the two are within twofold. A capture is inverted if it releases more than the final charge's relaxation energy. Light's energies are vertical ones, between the level and that band's edge. They're given where they lie in the gap and both charges keep the carrier on the defect, and don't show that it glows. A width is at half height, for a Gaussian. It takes one vibration along the line for all those in the cell, and so is narrower than they would give wherever soft and stiff ones both take part. A cross-section is for direct capture by many phonons alone, into one final structure, and is the coefficient over √(3kT/m), with the density-of-states mass. It leaves out capture through excited or hydrogen-like states, other vibrations, Auger capture and light, so a real one can be far larger. The carrier is taken to be in its band, though many oxides trap holes by themselves. A host's atom between the sites, with an empty site beside it, has sometimes just swung aside by about 1 Å, with its bonds whole. A small v is a vacancy.", "notes_with_values_in_HSE06_unless_they_name_another_method": ["In this host HSE06 traps a hole with no defect, about 0.24 eV from its band's edge. So a defect binds one only by as much as its level is deeper than that.", "Some of these results are doubtful; see the notes after them."], "band_gap_eV": {"HSE06": 4.21, "DD-r²SCAN": 5.54, "HISS": 5.39, "r²SCAN": 3.02}, "level_above_valence_band_eV": {"HSE06": 1.82, "DD-r²SCAN": 2.65, "HISS": 2.49, "r²SCAN": 1.05}, "distance_between_the_minima_u½Å": {"HSE06": 2.4, "DD-r²SCAN": 2.47, "HISS": 2.52, "r²SCAN": 1.86}, "longest_move_of_an_atom_Å": {"HSE06": 0.23, "DD-r²SCAN": 0.23, "HISS": 0.24, "r²SCAN": 0.18}, "part_of_each_relaxation_energy_from_ions_beyond_the_cell_eV": 0.3, "states": [{"charge": -1, "net_spin_μB": 1, "structure_in_HSE06": "One In lies on a 6-fold site of Ga, with 6 O at 2.06 to 2.21 Å. One Li lies on a 4-fold site of Ga, with 4 O at 1.83 to 2.00 Å. Those two atoms are 3.50 Å apart.", "relaxation_energy_eV": {"HSE06": 1.04, "DD-r²SCAN": 1.29, "HISS": 1.36, "r²SCAN": 0.61}, "phonon_energy_meV": {"HSE06": 35, "DD-r²SCAN": 37, "HISS": 37, "r²SCAN": 31}, "Huang_Rhys_factor": {"HSE06": 25.0, "DD-r²SCAN": 31.0, "HISS": 33.0, "r²SCAN": 14.0}}, {"charge": -2, "net_spin_μB": 0, "structure_in_HSE06": "One In lies on a 6-fold site of Ga, with 6 O at 2.02 to 2.28 Å. One Li lies on a 4-fold site of Ga, with 4 O at 1.86 to 1.96 Å. Those two atoms are 3.22 Å apart.", "relaxation_energy_eV": {"HSE06": 1.28, "DD-r²SCAN": 1.37, "HISS": 1.43, "r²SCAN": 0.88}, "phonon_energy_meV": {"HSE06": 39, "DD-r²SCAN": 40, "HISS": 40, "r²SCAN": 38}, "Huang_Rhys_factor": {"HSE06": 29.0, "DD-r²SCAN": 31.0, "HISS": 32.0, "r²SCAN": 19.0}}], "electron_capture": {"reaction": "In_Ga–Li_Ga(-1) + e⁻ → In_Ga–Li_Ga(-2)", "centre": "repulsive", "energy_released_eV": {"HSE06": 2.39, "DD-r²SCAN": 2.89, "HISS": 2.9, "r²SCAN": 1.97}, "Marcus's_barrier_eV": {"HSE06": 0.33, "DD-r²SCAN": 0.46, "HISS": 0.41, "r²SCAN": 0.5}, "emitted_light_eV": {"HSE06": 1.11, "DD-r²SCAN": 1.52, "HISS": 1.47, "r²SCAN": 1.1}, "its_width_at_0_K_eV": {"HSE06": 0.58, "DD-r²SCAN": 0.59, "HISS": 0.6, "r²SCAN": 0.52}, "absorbed_light_that_frees_the_carrier_eV": {"HSE06": 3.43, "DD-r²SCAN": 4.18, "HISS": 4.27, "r²SCAN": 2.59}, "direct_multiphonon_cross_section_at_300_K_cm²": {"HSE06": 4.4e-21, "DD-r²SCAN": 5.6e-23, "HISS": 1.3e-22, "r²SCAN": 1.6e-21}, "its_range_among_the_hybrids_in_decades": 1.9, "in_HSE06": {"coupling_eV_per_u½Å": 0.0027, "coupling_taken_at": "In_Ga–Li_Ga(-2)", "Sommerfeld_factor_at_300_K": 0.029, "coefficient_at_300_K_cm³_per_s": 9.8e-14, "cross_section_cm²": {"150 K": 4e-22, "450 K": 2.2e-20}, "its_activation_energy_near_300_K_eV": 0.1}}, "hole_capture": {"reaction": "In_Ga–Li_Ga(-2) + h⁺ → In_Ga–Li_Ga(-1)", "centre": "attractive", "energy_released_eV": {"HSE06": 1.82, "DD-r²SCAN": 2.65, "HISS": 2.49, "r²SCAN": 1.05}, "barrier_rests_on_an_extended_curve_in": "HSE06, DD-r²SCAN, HISS and r²SCAN", "barrier_on_the_curves_eV": {"HSE06": "0.1 to 0.3, by where the extension begins"}, "Marcus's_barrier_eV": {"HSE06": 0.09, "DD-r²SCAN": 0.32, "HISS": 0.21, "r²SCAN": 0.03}, "emitted_light_eV": {"HSE06": 0.78, "DD-r²SCAN": 1.36, "HISS": 1.12, "r²SCAN": 0.43}, "its_width_at_0_K_eV": {"HSE06": 0.44, "DD-r²SCAN": 0.55, "HISS": 0.58}, "absorbed_light_that_frees_the_carrier_eV": {"HSE06": 3.1, "DD-r²SCAN": 4.02, "HISS": 3.92, "r²SCAN": 1.93}, "doubts_on_the_cross_section": "An attractive centre often captures much faster through its hydrogen-like states.", "direct_multiphonon_cross_section_at_300_K_cm²": {"DD-r²SCAN": 6.2e-18, "HISS": 2e-16, "r²SCAN": 8.9e-15}, "its_range_among_the_hybrids_in_decades": 1.5, "in_HSE06": {"coupling_eV_per_u½Å": 0.008, "coupling_taken_at": "In_Ga–Li_Ga(-1)", "Sommerfeld_factor_at_300_K": 56.0}}, "agreement_between_methods": {"the_level_lies": {"in the gap's lower half": "HSE06, DD-r²SCAN, HISS and r²SCAN"}, "the_lower_barrier_on_the_curves_is": {"neither, within 0.05 eV or both too high": "DD-r²SCAN", "the hole's": "HISS and r²SCAN"}, "the_electron's_capture_is": {"inverted": "HSE06, DD-r²SCAN, HISS and r²SCAN"}, "the_hole's_capture_is": {"inverted": "HSE06, DD-r²SCAN, HISS and r²SCAN"}, "range_of_λ_among_the_hybrids_as_percent_of_its_mean": 18}, "atoms_in_HSE06": {"orbital_that_takes_the_carrier": "By Löwdin's projections at x = 0.5 and one k-point, which can make like atoms differ, it has 76% on O4 (mostly p) and 8% on O1 (mostly p), and 1% on the half of the atoms that is furthest from the defect.", "bonds_and_near_distances_that_change_most_Å_from_-1_to_-2": ["O4–In1 2.168 → 2.020", "O4–Ga1 1.975 → 1.832", "Ga1–O11 1.986 → 2.109", "O4–Li1 2.000 → 1.891", "O3–Li1 1.861 → 1.962", "O10–Ga2 2.103 → 2.009"], "columns": "atom | place at x = 0, in Å from the defect's middle | move to x = 1, in Å | moments at x = 0 and 1, in μB | Bader charges likewise", "nearest_atoms": ["In1 | 0.06 0.77 1.57 | 0.05 -0.06 -0.08 | 0.01 0.00 | 2.01 1.98", "Li1 | -0.06 -0.77 -1.57 | 0.03 -0.03 0.22 | 0.01 0.00 | 0.89 0.89", "O1 | -1.07 -2.29 -1.59 | -0.01 -0.02 -0.04 | 0.04 0.00 | -1.34 -1.36", "O2 | -1.06 0.78 -1.54 | 0.00 0.00 -0.01 | 0.01 0.00 | -1.37 -1.37", "O3 | 1.40 -0.76 -2.72 | -0.01 0.00 0.03 | 0.00 0.00 | -1.37 -1.36", "O4 | 0.41 -0.99 0.36 | 0.15 0.04 0.08 | 0.84 0.00 | -0.77 -1.35", "O5 | -1.97 0.75 1.26 | 0.01 0.01 0.02 | 0.00 0.00 | -1.33 -1.34", "O6 | 0.49 2.42 0.39 | 0.01 0.01 -0.01 | 0.00 0.00 | -1.33 -1.34", "O7 | 2.07 0.72 2.33 | 0.03 0.05 0.06 | 0.01 0.00 | -1.34 -1.35", "O8 | -0.05 2.37 3.08 | 0.01 -0.01 -0.02 | 0.00 0.00 | -1.35 -1.35", "O9 | -0.06 -0.86 3.07 | 0.01 0.01 0.05 | 0.00 0.00 | -1.35 -1.35", "Ga1 | 0.07 -2.41 1.69 | 0.04 0.09 -0.12 | 0.01 0.00 | 2.04 2.02", "O10 | 1.99 -2.29 2.30 | 0.03 -0.04 0.07 | 0.02 0.00 | -1.35 -1.35", "O11 | -0.06 -3.83 3.07 | 0.00 0.01 -0.03 | 0.00 0.00 | -1.35 -1.35", "Ga2 | 1.85 -3.82 3.73 | -0.01 0.02 -0.01 | 0.00 0.00 | 2.05 2.05"]}, "curves_in_HSE06": {"columns": "x | Q in u½Å | the cell's energy in eV above its own minimum, of In_Ga–Li_Ga(-1) | of In_Ga–Li_Ga(-2). Brackets mark a point that the curve leaves out, as one charge's electrons are changing their state there or before it, and a dash one that wasn't obtained.", "points": ["-1.76 | -4.23 | 2.597 | 6.504", "-1.28 | -3.08 | 1.395 | 4.652", "-0.83 | -2.00 | 0.596 | 3.114", "-0.40 | -0.97 | 0.141 | 1.886", "0.00 | 0.00 | 0.000 | 0.987", "0.25 | 0.60 | 0.054 | 0.566", "0.50 | 1.20 | 0.212 | 0.256", "0.75 | 1.80 | 0.457 | 0.065", "1.00 | 2.40 | 0.739 | 0.000", "1.37 | 3.29 | (1.130) | 0.147", "1.74 | 4.18 | (1.689) | 0.609", "2.11 | 5.08 | – | 1.407", "2.50 | 6.01 | – | 2.606"]}, "host_crystal": {"primitive_cell_Å": ["0.0000 3.0398 0.0000", "-1.3888 0.0000 5.6410", "6.1283 -1.5199 0.0022"], "supercell_matrix": [[-2, -2, -1], [-4, 1, 0], [1, -1, -2]], "nearest_image_Å": 12.6, "means_over_directions_in_r²SCAN": {"optical_permittivity": 3.78, "static_permittivity": 11.0, "mean_longitudinal_optical_phonon_meV": 80}, "masses_of_one_band_and_valley_in_HSE06": {"electron": {"density_of_states": 0.27, "harmonic_mean": 0.27}, "hole": {"density_of_states": 3.7, "harmonic_mean": 3.6}}}, "notes_on_the_results": {"notes_with_values_in_HSE06_unless_they_name_another_method": ["This In_Ga–Li_Ga(-2) lies 0.15 eV above the lowest that was found at that charge, which lies on site 2 of Ga's 2 kinds (6 O at a mean 2.00 Å in the crystal) and site 2 of Ga's 2 kinds (6 O at a mean 2.00 Å in the crystal). The level between the two charges' lowest states, which needs a change of site, is at 1.67 eV from the valence band's edge."]}, "run_times": ["HSE06 relaxation and search for lower electronic states in our DFT code, 4 runs (170 atoms): 21 to 69 s each on one H100.", "HSE06 in our DFT code: both charges' relaxations, the points of both curves, and the searches for lower electronic states (170 atoms): 221 s on one H100.", "HSE06 relaxation of the perfect supercell, and band edges in the primitive cell, in our DFT code (170 atoms): 19 s on one H200.", "HSE06 electron–phonon couplings with the band edges in our DFT code (170 atoms): 175 s on one H100.", "DD-r²SCAN in our DFT code: both charges' relaxations, the points of both curves, and the searches for lower electronic states (170 atoms): 257 s on one H100.", "DD-r²SCAN relaxation of the perfect supercell, and band edges in the primitive cell, in our DFT code (170 atoms): 17 s on one H200.", "HISS in our DFT code: both charges' relaxations, the points of both curves, and the searches for lower electronic states (170 atoms): 282 s on one H100.", "HISS relaxation of the perfect supercell, and band edges in the primitive cell, in our DFT code (170 atoms): 51 s on one H200.", "r²SCAN in our DFT code: both charges' relaxations, the points of both curves, and the searches for lower electronic states (170 atoms): 1,395 s on 32 vCPUs (AMD EPYC 9755).", "r²SCAN relaxation of the perfect supercell, and band edges in the primitive cell, in our DFT code (170 atoms): 20 s on 32 vCPUs (AMD EPYC)."]}